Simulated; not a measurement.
{"material": "Hf0.5Zr0.5O2 with Y on 6.25% of the cation sites and compensating vacancies on 1.56% of the O sites, as a (111) film at -2% biaxial strain", "wanted": "its permittivity, stiffness and piezoelectric constants", "series": ["Hf0.5Zr0.5O2 with 2 X on cation sites and 1 anion vacancy, in a cell of 32 formula units, as a (111) film at -2% strain: the element X changes", "Hf0.5Zr0.5O2 with 2 Y on cation sites and 1 anion vacancy, in a cell of 32 formula units, as a (111) film: the strain changes", "Fluorite oxides with 2 Y on cation sites and 1 anion vacancy, in a cell of 32 formula units, as a (111) film at -2% strain: the host changes", "Hf0.5Zr0.5O2 with 2n Y on cation sites and n anion vacancies, in a cell of 32 formula units, as a (111) film at -2% strain: the number n changes"], "method": "Plane-wave PAW DFT in our DFT code, at 0 K, in a neutral periodic cell of 32 formula units, Hf15Zr15Y2O63, with a smooth cutoff centred at 570 eV (510 in HSE06). Structures were searched with the learned potential PET-MAD, and relaxed on the forces of r²SCAN+rVV10. The cations are in one fixed quasi-random arrangement. Vacancies and guest anions are on the lowest sites that a search of each stress-free phase found. The search for the tetragonal phase leans against forms in which Hf and Zr lose their eighth bond, so such a form can lie lower. The film is a bulk cell with no surfaces, whose plane is held at this strain from the same composition's stress-free polar phase (positive is tensile). It can stretch and shear out of that plane. The other phases are clamped to that plane, each in the lowest of the orientations that fit it best. One that wasn't found may last in an orientation that fits less well. Values in r²SCAN, PBEsol and LDA are each relaxed again in that functional, on its own lattice. Gaps are between the last filled and the first empty level on four k-points that include Γ, after a search for lower electronic states, and HSE06's are on the r²SCAN+rVV10 structures. Optical permittivities and Born charges are by perturbation theory, on k-points that our DFT code refines. The ions' harmonic response, the stiffness and the Berry phases are by finite differences on the k-point (¼, ¼, ¼).", "definitions": "Permittivities are relative and at fixed strain, stiffnesses are at fixed field, and piezoelectric constants are the proper ones. All are those of one domain, with no part from moving walls, hopping defects or a change of phase. Axes 1, 2 and 3 are x, y and z, which lie along or near each cell's a, b and c. In the polar phase a is the long axis, and c points along the polarisation as counted from the fluorite structure. The tetragonal phase has a cell like the fluorite's, and its fourfold axis is that of its largest shift, which is usually a. d33f is along the normal of the film, with the plane across it clamped. A mean is a third of the trace. Stiffnesses are the slopes of the stress in the strained state, and C13 is that of σ3. The effective polar frequency is that at which one vibration with all the Born charges' strength would give the ions' part of the permittivity. The shifts are means along axis 3, for a field or a strain along it, and linearity is tested only there. Coordinations are Hoppe's effective ones.", "known_errors": ["Mean errors of r²SCAN+rVV10 against measurements at room temperature, with marks that were set beforehand: monoclinic and polar fluorites' static permittivity, 17% on 4 values (mark 25%); bulk yttria-stabilised zirconia's static permittivity, 21% on 4 values (mark 20%) and 44% on 1 change with doping, which misses; doped tetragonal and cubic films' static permittivity, 41% on 6 values (mark 25%), which misses; yttria-stabilised zirconia's optical permittivity, 9% on 1 value (mark 10%).", "For HfO2 and its alloys alone, the sizes were off by these amounts: static permittivity −31 to +145% (8 values).", "For ZrO2 and its alloys alone, the sizes were off by these amounts: static permittivity −11 to +27% (6 values); optical permittivity +9% (1 value).", "Laboratories differ by up to about half on these permittivities. Stiffnesses, piezoelectric constants, strained films and uncompensated vacancies weren't checked against measurements.", "Against denser k-meshes, in one or two doped cells, the semilocal permittivities, stiffnesses and e33 moved by 0.2% at most, and the shears' e by under 2%, but the one k-point splits tetragonal HfO2's two equal principal values by up to 6%.", "In 16 polar cells VASP, along our DFT code's patterns of shifts, differed on average by 2.9% in the ions' part of ε33, 3.7% in e33 and 0.6% in C33.", "In 3 doped hafnias, the standard deviation between two or three quasi-random arrangements was 0 to 2% in the monoclinic phase's mean static permittivity, 1 to 5% in the polar one's, 18 to 39% in the tetragonal one's and 7 to 43% in e33.", "In 5 doped zirconias, the standard deviation between two or three quasi-random arrangements was 0 to 1% in the monoclinic phase's mean static permittivity, 1 to 10% in the polar one's, 2 to 7% in the tetragonal one's and 3 to 32% in e33."], "doubts": ["Some of these results are doubtful; see the notes after them."], "phases": {"polar orthorhombic (Pca2₁)": {"mean_static_permittivity": {"r²SCAN+rVV10": 22.0, "r²SCAN": 22.6, "PBEsol": 23.3, "LDA": 22.3}, "static_permittivity_normal_to_the_film": {"r²SCAN+rVV10": 22.7, "r²SCAN": 23.4, "PBEsol": 24.1, "LDA": 22.7}, "static_permittivity_11_22_33": {"r²SCAN+rVV10": [19.0, 22.8, 24.4], "r²SCAN": [19.4, 23.6, 24.8], "PBEsol": [20.1, 24.5, 25.3], "LDA": [19.1, 23.3, 24.5]}, "mean_optical_permittivity": {"r²SCAN+rVV10": 4.83, "r²SCAN": 4.8, "PBEsol": 5.25, "LDA": 5.25}, "e33_C_per_m2": {"r²SCAN+rVV10": -1.82, "r²SCAN": -1.54, "PBEsol": -1.7, "LDA": -2.03}, "e31_C_per_m2": {"r²SCAN+rVV10": -0.84, "r²SCAN": -0.98, "PBEsol": -0.77, "LDA": -0.5}, "e32_C_per_m2": {"r²SCAN+rVV10": -1.68, "r²SCAN": -1.6, "PBEsol": -1.58, "LDA": -1.64}, "e15_C_per_m2": {"r²SCAN+rVV10": -0.08, "r²SCAN": -0.12, "PBEsol": -0.08, "LDA": 0.0}, "e24_C_per_m2": {"r²SCAN+rVV10": 0.73, "r²SCAN": 0.74, "PBEsol": 0.78, "LDA": 0.82}, "d33f_pm_per_V": {"r²SCAN+rVV10": -3.41, "r²SCAN": -3.57, "PBEsol": -3.28, "LDA": -3.0}, "C11_C22_C33_GPa": {"r²SCAN+rVV10": [414, 401, 389], "r²SCAN": [398, 402, 398], "PBEsol": [397, 386, 377], "LDA": [427, 405, 386]}, "C23_C13_C12_GPa": {"r²SCAN+rVV10": [138, 141, 178], "r²SCAN": [139, 134, 169], "PBEsol": [137, 140, 174], "LDA": [144, 158, 194]}, "C44_C55_C66_GPa": {"r²SCAN+rVV10": [88, 88, 125], "r²SCAN": [86, 83, 121], "PBEsol": [82, 82, 118], "LDA": [86, 89, 127]}, "gap_eV": {"r²SCAN+rVV10": 3.77, "r²SCAN": 3.85, "PBEsol": 3.36, "LDA": 3.32, "HSE06": 4.87}, "lattice_constants_A": {"r²SCAN+rVV10": [5.21, 5.024, 5.07], "r²SCAN": [5.225, 5.035, 5.086], "PBEsol": [5.202, 5.018, 5.065], "LDA": [5.156, 4.981, 5.023]}, "what_explains_them_in_r²SCAN+rVV10": {"angles_deg": [88.3, 88.5, 88.6], "volume_per_cation_site_A3": 33.14, "density_g_per_cm3": 8.191, "by_element": {"Y": {"coordination": 6.4, "bond_A": 2.242, "bader_charge_e": 2.23, "mean_born_charge_e": 3.99, "shift_against_O_pm_per_MV_per_cm": 1.01, "shift_against_O_pm_per_percent_of_strain": -2.01}, "Hf": {"coordination": 6.7, "bond_A": 2.117, "bader_charge_e": 2.72, "mean_born_charge_e": 5.21, "shift_against_O_pm_per_MV_per_cm": 0.8, "shift_against_O_pm_per_percent_of_strain": -1.25}, "Zr": {"coordination": 6.6, "bond_A": 2.129, "bader_charge_e": 2.68, "mean_born_charge_e": 5.3, "shift_against_O_pm_per_MV_per_cm": 0.82, "shift_against_O_pm_per_percent_of_strain": -1.24}, "O": {"coordination": 3.4, "bond_A": 2.126, "bader_charge_e": -1.36, "mean_born_charge_e": -2.63}}, "mean_stress_in_the_plane_GPa": -7.9, "anions'_mean_polar_shift_A": 0.279, "vacancies'_and_guest_anions'_sites": [{"what": "anion vacancy", "bonded_sites": ["Hf", "Y", "Zr"], "nearest_dopant_A": 2.0}], "effective_polar_frequency_per_cm": 314, "ions'_part_of_the_permittivity_33": {"linear": 19.6, "between fields of ±1 MV/cm": 19.6}, "with_the_ions_clamped": {"e33_C_per_m2": 0.61, "C33_GPa": 454}, "ions'_part_of_e33_C_per_m2": {"linear": -2.42, "between strains of ±0.5%": -2.43}}}, "tetragonal (P4₂/nmc)": {"orientation": "It has its fourfold axis at about 55° to the film's normal.", "mean_static_permittivity": {"r²SCAN+rVV10": 33.4, "r²SCAN": 35.0, "PBEsol": 35.5, "LDA": 34.4}, "static_permittivity_normal_to_the_film": {"r²SCAN+rVV10": 37.9, "r²SCAN": 36.9, "PBEsol": 39.5, "LDA": 40.9}, "static_permittivity's_principal_values": {"r²SCAN+rVV10": [19.8, 34.8, 45.5], "r²SCAN": [19.6, 41.2, 44.1], "PBEsol": [21.1, 38.1, 47.3], "LDA": [21.7, 32.8, 48.7]}, "mean_optical_permittivity": {"r²SCAN+rVV10": 4.83, "r²SCAN": 4.79, "PBEsol": 5.25, "LDA": 5.32}, "gap_eV": {"r²SCAN+rVV10": 4.67, "r²SCAN": 4.68, "PBEsol": 4.14, "LDA": 4.12, "HSE06": 5.82}, "lattice_constants_A": {"r²SCAN+rVV10": [5.195, 5.079, 5.082], "r²SCAN": [5.229, 5.095, 5.099], "PBEsol": [5.186, 5.075, 5.077], "LDA": [5.108, 5.017, 5.026]}, "share_of_Hf_and_Zr_with_eight_bonds_of_those_that_vacancies_allow": {"r²SCAN+rVV10": 0.61, "r²SCAN": 0.5, "PBEsol": 0.61, "LDA": 0.84}, "what_explains_them_in_r²SCAN+rVV10": {"angles_deg": [87.6, 88.6, 88.2], "volume_per_cation_site_A3": 33.47, "density_g_per_cm3": 8.111, "by_element": {"Y": {"coordination": 7.6, "bond_A": 2.31, "bader_charge_e": 2.26, "mean_born_charge_e": 3.97, "shift_against_O_pm_per_MV_per_cm": 1.0}, "Hf": {"coordination": 6.6, "bond_A": 2.126, "bader_charge_e": 2.73, "mean_born_charge_e": 5.21, "shift_against_O_pm_per_MV_per_cm": 1.29}, "Zr": {"coordination": 6.7, "bond_A": 2.153, "bader_charge_e": 2.69, "mean_born_charge_e": 5.36, "shift_against_O_pm_per_MV_per_cm": 1.42}, "O": {"coordination": 3.4, "bond_A": 2.147, "bader_charge_e": -1.36, "mean_born_charge_e": -2.64}}, "mean_stress_in_the_plane_GPa": -2.0, "anions'_mean_tetragonal_shift_along_a_b_c_A": [0.24, 0.02, 0.02], "vacancies'_and_guest_anions'_sites": [{"what": "anion vacancy", "bonded_sites": ["Hf", "Hf", "Zr", "Zr"], "nearest_dopant_A": 4.0}], "effective_polar_frequency_per_cm": 242, "ions'_part_of_the_permittivity_33": {"linear": 33.1, "between fields of ±1 MV/cm": 33.4}}}, "monoclinic (P2₁/c)": {"not_found": "It relaxed to a structure nearer to the tetragonal phase. It ended 0.16 Å rms from the pure tetragonal phase, with 0 atoms over 0.7 Å from its sites, and 15% of the way to the polar phase."}}, "changes": {"from": "Hf0.5Zr0.5O2 with Y on 6.25% of the cation sites and compensating vacancies on 1.56% of the O sites, as a (111) film at 0% biaxial strain", "the polar phase's static permittivity normal to the film": {"r²SCAN+rVV10": 0.1, "r²SCAN": 0.1, "PBEsol": 0.2, "LDA": 0.1, "methods_agree_on_the_sign": "too close to tell"}, "the polar phase's e33, in C/m²": {"r²SCAN+rVV10": -0.47, "r²SCAN": -0.36, "PBEsol": -0.45, "LDA": -0.59, "methods_agree_on_the_sign": "yes"}, "the polar phase's d33 with its plane clamped, in pm/V": {"r²SCAN+rVV10": -1.43, "r²SCAN": -1.5, "PBEsol": -1.49, "LDA": -1.5, "methods_agree_on_the_sign": "yes"}, "the tetragonal phase's static permittivity normal to the film, with its fourfold axis at about 55° to the film's normal": {"r²SCAN+rVV10": -7.0, "r²SCAN": -5.6, "PBEsol": -3.6, "LDA": 3.7, "methods_agree_on_the_sign": "no"}}, "r²SCAN+rVV10_structure_of_the_polar_phase": {"cell_A": [[10.418, 0.138, 0.161], [0.103, 10.046, 0.161], [0.103, 0.138, 10.139]], "fractional_positions": {"Y": "0.9899 0.9980 0.9960; 0.7626 0.4862 0.7419", "Hf": "0.9846 0.9910 0.5014; 0.0190 0.7589 0.2514; 0.9853 0.4917 0.4966; 0.0145 0.2577 0.7499; 0.7347 0.7598 0.4971; 0.7337 0.2564 0.4985; 0.5005 0.7634 0.7421; 0.5151 0.7585 0.2490; 0.4864 0.4912 0.0036; 0.4863 0.4886 0.5023; 0.5158 0.2563 0.7531; 0.2661 0.9889 0.2470; 0.2343 0.7580 0.9999; 0.2318 0.7582 0.4978; 0.2327 0.2619 0.0039", "Zr": "0.0170 0.7560 0.7518; 0.9856 0.4921 0.0001; 0.0184 0.2591 0.2527; 0.7643 0.9859 0.7471; 0.7677 0.9926 0.2540; 0.7423 0.7674 0.0183; 0.7658 0.4902 0.2510; 0.7343 0.2592 0.0027; 0.4863 0.9938 0.9953; 0.4849 0.9951 0.4968; 0.5154 0.2583 0.2517; 0.2591 0.9911 0.7493; 0.2654 0.4863 0.7490; 0.2668 0.4910 0.2512; 0.2335 0.2573 0.4997", "O": "0.8631 0.8501 0.8748; 0.8815 0.8482 0.6241; 0.8720 0.8533 0.3783; 0.8797 0.8495 0.1332; 0.9254 0.5946 0.8229; 0.8219 0.5910 0.5547; 0.9376 0.5858 0.3115; 0.8125 0.5860 0.0638; 0.8737 0.3439 0.8773; 0.8833 0.3496 0.6206; 0.8680 0.3546 0.3765; 0.8833 0.3566 0.1269; 0.9289 0.0854 0.7970; 0.8116 0.0821 0.5622; 0.9349 0.0881 0.3205; 0.8115 0.0923 0.0776; 0.6186 0.8577 0.8713; 0.6288 0.8894 0.6240; 0.6161 0.8909 0.3739; 0.6315 0.9002 0.1262; 0.5794 0.6466 0.5893; 0.6858 0.6636 0.3183; 0.5711 0.6573 0.0694; 0.6138 0.3888 0.8775; 0.6273 0.3820 0.6212; 0.6187 0.3951 0.3749; 0.6323 0.3942 0.1268; 0.6755 0.1466 0.8294; 0.5649 0.1550 0.5723; 0.6819 0.1600 0.3243; 0.5611 0.1604 0.0705; 0.3647 0.8542 0.8719; 0.3782 0.8527 0.6188; 0.3672 0.8523 0.3713; 0.3867 0.8533 0.1202; 0.4494 0.5887 0.8222; 0.3243 0.5929 0.5730; 0.4368 0.5895 0.3222; 0.3203 0.5907 0.0711; 0.3687 0.3539 0.8752; 0.3829 0.3513 0.6251; 0.3708 0.3563 0.3775; 0.3815 0.3530 0.1253; 0.4322 0.0830 0.8124; 0.3146 0.0874 0.5683; 0.4331 0.0866 0.3159; 0.3173 0.0873 0.0658; 0.1212 0.8844 0.8685; 0.1318 0.8930 0.6212; 0.1176 0.8950 0.3738; 0.1404 0.8882 0.1281; 0.1878 0.6532 0.8229; 0.0702 0.6549 0.5706; 0.1852 0.6595 0.3232; 0.0648 0.6620 0.0685; 0.1179 0.3925 0.8740; 0.1328 0.3933 0.6255; 0.1194 0.3940 0.3745; 0.1356 0.4017 0.1256; 0.1783 0.1558 0.8281; 0.0654 0.1587 0.5677; 0.1881 0.1594 0.3199; 0.0712 0.1711 0.0777"}}, "notes_on_the_results": {"doubts": ["In r²SCAN+rVV10, r²SCAN and PBEsol the tetragonal cell has distorted with the cell's own period, and only 50 to 61% of the Hf and Zr that could have eight bonds keep them. That can halve its permittivity. The other methods are in a less distorted form."]}, "run_times": ["one phase's search with PET-MAD, and its r²SCAN+rVV10 relaxations in our DFT code, 3 runs (95 atoms): 742 to 1,183 s each on 4 vCPUs (AMD EPYC).", "one phase's search with PET-MAD, and its r²SCAN+rVV10 relaxations in our DFT code, 3 runs (95 atoms): 990 to 1,375 s each on 8 vCPUs (AMD EPYC).", "one phase's r²SCAN+rVV10 relaxations in our DFT code as a clamped film, with starts and steps from PET-MAD, 3 runs (95 atoms): 135 to 371 s each on 8 vCPUs (AMD EPYC, Intel Xeon).", "r²SCAN+rVV10 relaxations and responses to fields and strains, for 2 phases, in our DFT code (95 atoms): 7,200 s on 16 vCPUs (Intel Xeon).", "the phases relaxed again in r²SCAN, in our DFT code, with steps from PET-MAD (95 atoms): 371 s on 8 vCPUs (Intel Xeon).", "r²SCAN relaxations and responses to fields and strains, for 2 phases, in our DFT code (95 atoms): 1,040 s on 16 vCPUs (AMD EPYC).", "the phases relaxed again in PBEsol, in our DFT code, with steps from PET-MAD (95 atoms): 249 s on 8 vCPUs (Intel Xeon).", "PBEsol relaxations and responses to fields and strains, for 2 phases, in our DFT code (95 atoms): 2,234 s on 16 vCPUs (AMD EPYC).", "the phases relaxed again in LDA, in our DFT code, with steps from PET-MAD (95 atoms): 548 s on 8 vCPUs (Intel Xeon).", "LDA relaxations and responses to fields and strains, for 2 phases, in our DFT code (95 atoms): 1,546 s on 16 vCPUs (AMD EPYC).", "HSE06 single points in our DFT code, with a search for lower electronic states (95 atoms): 21 s on one H100."]}